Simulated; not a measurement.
{"property": "energy of a planar fault", "host": "Si", "host_structure": "diamond-cubic", "fault": "coherent twin boundary on (1 1 1)", "condition": "−3% of normal strain", "series": ["The coherent twin boundary on (1 1 1) in diamond-cubic Si, by normal strain"], "definition": "The energy is the excess over the perfect crystal, for each unit of the fault's area. The strain lies along the normal, with the plane's lattice held. Every functional's energy is at r²SCAN's constant normal stress, and counts the work done against that, which is most of the strain's effect, so their agreement on it says little.", "method": "r²SCAN, with plane waves and PAW, in a periodic cell of 44 atoms with no vacuum, and two boundaries in its 67 Å. The stacking defines the structure, so none was searched for. The atoms and the cell relaxed along the normal, keeping the threefold symmetry. The plane waves faded out smoothly about a cutoff of 300 eV, with Gaussian smearing of 0.01 eV, and energies are taken to zero width. It was relaxed on 7×7×1 k-points, and its energy is on 12×12×1. The DFT code's search for lower electronic states ran on each final structure, and included magnetic ones. HSE06, PBEsol and LDA repeated it as single points on r²SCAN's structures, at 300, 300 and 300 eV. The structures were scaled by 0.998 for PBEsol and 0.992 for LDA, which brings the pure host to that functional's own volume. HSE06 took the coarser mesh, and its energies add r²SCAN's change from that to the finer one. TASK gave band edges alone. There is no spin–orbit coupling, and no vibration or temperature. Neighbours are listed out to 2.88 Å, or to 1.22 times the nearest one's distance if that is more.", "known_errors": "Against measured intrinsic, I2 and single Shockley faults in 20 semiconductors, the median error was 10% (6 mJ/m²) in r²SCAN, 11% in HSE06, 18% in PBEsol and 29% in LDA. r²SCAN missed by a factor of 1.7 to 4.6 in ZnO, where it was low, and in GaN, InN, BeO, ZnS and ZnSe, where it was high. Other stackings' energies weren't checked. Cells half as long again moved 14 faults' energies by 1.2 mJ/m² (0.5%) on average, and at most by 9 (2.5%). The effect of strain or of carriers hasn't been checked against measurements.", "fault_energy_mJ_per_m2": {"r2SCAN": 32.8, "HSE06": 31.6, "PBEsol": 17.8, "LDA": 18.4}, "agreement": "The methods agree on the sign. They span 15, or 60% of their mean size.", "band_edges": {"about": "These are one-electron levels of the repeated cell, with no exciton. Each shift is from the perfect crystal's edge, aligned by the atoms' potentials midway between faults, and a narrowing over the gap means that the bands overlap. r²SCAN looked for the edges at the crystal's valleys and along lines of the plane's zone, and the other functionals took its best k-points, which are in the cell's first two reciprocal vectors. A share is a level's within 4 Å of a fault's middle, where 18% of the atoms lie. A level that the fault binds weakly or repels depends on the faults' spacing. A shift away from the gap comes from the repetition, and a lone fault has none. Against 12 measured falls of an exciton's energy at stacking faults, HSE06's narrowing had a median error of 23% (0.03 eV). It was within 15% for six of seven faults in 4H-SiC and 78% too large for the (4,1) fault, and 31 to 52% too small in GaN, ZnO and GaAs. Other boundaries' levels weren't checked. Cells half as long again moved five narrowings by 0.02 eV (14%) on average, and more than doubled 3C-SiC's, which is polar.", "HSE06": {"perfect_gap_eV": 0.846, "narrowing_eV": -0.005, "last_filled_level": {"shift_eV": -0.006, "share_near_a_fault": 0.18, "k_in_the_plane": [0.0, 0.0]}, "first_empty_level": {"shift_eV": -0.001, "share_near_a_fault": 0.25, "k_in_the_plane": [0.475, 0.0]}}, "r2SCAN": {"perfect_gap_eV": 0.481, "narrowing_eV": -0.005, "last_filled_level": {"shift_eV": -0.007, "share_near_a_fault": 0.18, "k_in_the_plane": [0.0, 0.0]}, "first_empty_level": {"shift_eV": -0.003, "share_near_a_fault": 0.26, "k_in_the_plane": [0.475, 0.0]}}, "TASK": {"perfect_gap_eV": 0.696, "narrowing_eV": -0.021, "last_filled_level": {"shift_eV": -0.009, "share_near_a_fault": 0.18, "k_in_the_plane": [0.0, 0.0]}, "first_empty_level": {"shift_eV": 0.013, "share_near_a_fault": 0.23, "k_in_the_plane": [0.475, 0.0]}}, "agreement_on_the_narrowing": "A method is within 0.01 of zero, so the sign is unsure. They span 0.016, or 155% of their mean size."}, "at_the_fault_r2SCAN": {"energy_for_each_cell_of_the_plane_meV": 26.3, "area_of_that_cell_ang2": 12.84, "on_the_coarser_mesh_mJ_per_m2": 33.7, "expansion_along_the_normal_ang": 0.024, "layers_by_cubic_or_hexagonal_stacking": "ccccchcccccccccchccccc", "nearest_inequivalent_atoms": [{"element": "Si", "height_ang": -4.95, "stacking": "cubic", "neighbours_ang": "1 Si at 2.314, 3 Si at 2.341", "bader_charge_e": 0.0}, {"element": "Si", "height_ang": -4.22, "stacking": "cubic", "neighbours_ang": "1 Si at 2.312, 3 Si at 2.341", "bader_charge_e": 0.01}, {"element": "Si", "height_ang": -1.91, "stacking": "cubic", "neighbours_ang": "1 Si at 2.312, 3 Si at 2.343", "bader_charge_e": 0.01}, {"element": "Si", "height_ang": -1.17, "stacking": "hexagonal", "neighbours_ang": "1 Si at 2.335, 3 Si at 2.343", "bader_charge_e": -0.02}]}, "perfect_crystal_r2SCAN": {"space_group": "Fd-3m (227)", "unstrained_cell_to_which_the_indices_refer": {"a_ang": 5.444, "b_ang": 5.444, "c_ang": 5.444, "alpha": 90.0, "beta": 90.0, "gamma": 90.0}, "bulk_modulus_at_fixed_shape_and_sites_GPa": 97, "unstrained_gap_eV": 0.77, "stress_xx_yy_zz_GPa_tension_positive": [-1.5, -1.5, -6.5], "atoms": [{"element": "Si", "neighbours_ang": "1 Si at 2.314, 3 Si at 2.341", "bader_charge_e": 0.0}]}, "structure_r2SCAN": {"space_group": "P6_3/mmc (194)", "cell_ang": [[3.85, 0.0, 0.0], [1.925, 3.334, 0.0], [0.0, 0.0, 67.129]], "atoms_ang": ["Si 0.000 0.000 -0.024", "Si 0.000 0.000 2.289", "Si 3.850 2.223 3.025", "Si 3.850 2.223 5.338", "Si 1.925 1.111 6.074", "Si 1.925 1.111 8.387", "Si 0.000 0.000 9.122", "Si 0.000 0.000 11.436", "Si 3.850 2.223 12.170", "Si 3.850 2.223 14.482", "Si 1.925 1.111 15.223", "Si 1.925 1.111 17.557", "Si 3.850 2.223 18.298", "Si 3.850 2.223 20.610", "Si 0.000 0.000 21.344", "Si 0.000 0.000 23.658", "Si 1.925 1.111 24.393", "Si 1.925 1.111 26.707", "Si 3.850 2.223 27.442", "Si 3.850 2.223 29.756", "Si 0.000 0.000 30.491", "Si 0.000 0.000 32.805", "Si 1.925 1.111 33.540", "Si 1.925 1.111 35.854", "Si 3.850 2.223 36.589", "Si 3.850 2.223 38.903", "Si 0.000 0.000 39.638", "Si 0.000 0.000 41.952", "Si 1.925 1.111 42.687", "Si 1.925 1.111 45.000", "Si 3.850 2.223 45.735", "Si 3.850 2.223 48.046", "Si 0.000 0.000 48.787", "Si 0.000 0.000 51.122", "Si 3.850 2.223 51.863", "Si 3.850 2.223 54.175", "Si 1.925 1.111 54.909", "Si 1.925 1.111 57.222", "Si 0.000 0.000 57.957", "Si 0.000 0.000 60.271", "Si 3.850 2.223 61.006", "Si 3.850 2.223 63.320", "Si 1.925 1.111 64.055", "Si 1.925 1.111 66.369"]}, "run_times": ["r²SCAN relaxation of the perfect crystal, in the DFT code (2 atoms): 6 s on 8 vCPUs (AMD EPYC).", "r²SCAN relaxation of a fault, with single points of it and of the perfect crystal, in the DFT code (44 atoms): 117 s on 16 vCPUs (AMD EPYC).", "HSE06 single points on r²SCAN's structures, in the DFT code (44 atoms): 18 s on one H200.", "PBEsol search for the perfect crystal's volume, in the DFT code (2 atoms): 4 s on 8 vCPUs (AMD EPYC).", "PBEsol single points on r²SCAN's structures, in the DFT code (44 atoms): 56 s on 16 vCPUs (AMD EPYC).", "LDA search for the perfect crystal's volume, in the DFT code (2 atoms): 4 s on 8 vCPUs (AMD EPYC).", "LDA single points on r²SCAN's structures, in the DFT code (44 atoms): 49 s on 16 vCPUs (AMD EPYC).", "TASK single points on r²SCAN's structures, in the DFT code (44 atoms): 170 s on 16 vCPUs (AMD EPYC)."]}